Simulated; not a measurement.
{"formula": "FrHF2", "space_group": "I4/mcm", "property": "spin–orbit splittings at the band edges", "method": {"name": "r²SCAN with spin–orbit coupling", "program": "dft", "known_error": "In our tests on 11 semiconductors with no atom heavier than tellurium, r²SCAN's split-off energies were typically 5% under the measured ones (in Carrier and Wei, arXiv:cond-mat/0403409), while its gaps are usually too narrow, and its spin splittings have had only one test against measurement (Sakano et al., arXiv:1205.3005)."}, "notes": ["The bands, and so the gap, were made self-consistent with spin–orbit coupling, with no atom moved.", "The crystal has an inversion, which with time reversal keeps every level twofold, so no band's spins are split.", "The remaining notes are on the crystal's structure and ground state.", "Nearly all the compounds of Fr from which the hull is built are copies of like elements' compounds, so a missing competing phase is likelier than usual.", "The gap of a halide in r²SCAN is typically 25 to 35% too narrow, by our tests.", "With spin–orbit coupling a gap in r²SCAN is usually too narrow, so it needn't be nearer the real one than the gap without."], "caution": "Some of these results are doubtful; see the notes after them.", "structure": {"cell": {"a": 6.231, "c": 8.069}, "sites": [["Fr", "4a", 0, 0, 0.25], ["H", "4d", 0, 0.5, 0], ["F", "8h", 0.1292, 0.6292, 0]], "relaxed_in": "r²SCAN", "starting_structure": "a guess, made by putting other elements into another crystal's structure, with its cell estimated from like compounds, by learned potentials and a fit to DFT's volumes"}, "values": {"r²SCAN_gap_without_the_coupling_eV": 6.63, "r²SCAN_gap_with_the_coupling_eV": 6.44, "valence_top_at": "Γ", "conduction_bottom_at": "Γ", "valence_spin_splitting_meV": 0, "valence_spin_splitting_coefficient_α_eV_Å": 0, "conduction_spin_splitting_meV": 0, "conduction_spin_splitting_coefficient_α_eV_Å": 0}, "ground_state": {"method": "r²SCAN", "program": "dft", "energy_above_hull_meV_per_atom": 0, "magnetic_order": "none"}, "notes_on_the_results": {"notes": ["Without the coupling, the valence edge at Γ has three levels within 165 meV. With it, the second pair of levels there lies 150 meV lower than the first, and the third 432 meV lower. The closest fit to one threefold level has a split-off energy of 334 meV. That doesn't count as a value, since without the coupling another level lies only 263 meV beyond them, and may be among those pairs.", "Without the coupling, the conduction edge isn't a threefold level that lies clear of the other bands, so it gets no split-off energy."]}, "run_times": {"this_property": ["r²SCAN+SOC single point with band energies (8 atoms, 75 k-points, with a search for the band edges over many further k-points): 30 s on 16 vCPUs (Intel Xeon)."]}}